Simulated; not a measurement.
{"formula": "Hf3Se4", "space_group": "C2/m", "property": "electric field gradients and quadrupole couplings", "method": {"name": "r²SCAN", "program": "dft", "known_error": "In our tests on 74 crystals, 83 quadrupole couplings of various elements lay typically 10% from the measured ones, and within 25% four times in five, though small ones can be far off."}, "notes": ["The gradients are for atoms at rest. Vzz is the tensor's principal value of largest size. A coupling is the size of eQVzz/h, for the isotope's tabulated quadrupole moment Q (Stone, IAEA, INDC(NDS)-0833, 2021). A site's number counts its element's sites in the structure's order.", "Spin–orbit coupling is left out, which can move the gradients at and beside Hf. In our tests it moved some heavy elements' by next to nothing, and Bi's in Bi₂Se₃ by over half."], "caution": "Some of these results are doubtful; see the notes after them.", "values": {"sites": {"Hf1": {"Vzz_1e21_V_per_m2": -20.1, "asymmetry": 0.75, "Vzz_axis": "at 55° to its shortest bond (to Se)", "isotope": "177Hf", "quadrupole_coupling_size_MHz": 1638, "highest_NQR_line_MHz": 330}, "Hf2": {"Vzz_1e21_V_per_m2": -8.91, "asymmetry": 0.02, "Vzz_axis": "at 43° to its shortest bond (to Se)", "isotope": "177Hf", "quadrupole_coupling_size_MHz": 726, "highest_NQR_line_MHz": 156}, "Se1": {"Vzz_1e21_V_per_m2": -5.64, "asymmetry": 0.69}, "Se2": {"Vzz_1e21_V_per_m2": 3.63, "asymmetry": 0.97}}}, "structure": {"cell": {"a": 14.399, "b": 3.634, "c": 6.675, "beta": 118.41}, "sites": [["Hf", "2a", 0, 0, 0], ["Hf", "4i", 0.2539, 0, 0.2029], ["Se", "4i", 0.1049, 0, 0.7653], ["Se", "4i", 0.3637, 0, 0.696]], "relaxed_in": "r²SCAN", "starting_structure": "a guess, made by putting other elements into another crystal's structure, and relaxing or resizing it with learned potentials"}, "ground_state": {"method": "r²SCAN", "program": "dft", "energy_above_hull_meV_per_atom": 76, "magnetic_order": "none"}, "notes_on_the_results": {"notes": ["At Se1 and Se2, a coarser mesh of k-points may change the gradient by up to a quarter, or by 0.04 × 10²¹ V/m² where it is small.", "Where the asymmetry is near 1, Vzz's sign and axis say little.", "The remaining notes are on the crystal's structure and ground state.", "Another structure of this formula, one built by analogy with a form of Ti₃Se₄, in space group P6_3/m, lies 34 meV per atom below the crystal."]}, "run_times": {"this_property": ["r²SCAN single point with electric field gradients, 2 runs (7 atoms): 20 s (1,296 k-points) and 40 s (2,916 k-points) on 16 vCPUs (AMD EPYC)."]}}